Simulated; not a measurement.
{"formula": "Pd2Te3", "space_group": "R-3c", "property": "orbital make-up of the electronic states", "method": {"name": "r²SCAN+rVV10, with Löwdin's projections of the states", "program": "our DFT code", "known_error": "In our tests on 61 crystals, our DFT code and VASP agreed within 0.05 eV on a centre and 1 point on a share nine times in ten, but another choice of orbitals often changes a share by 10 to 60% of itself, and typically moves a centre by 0.1 eV, or by 0.3 for an early metal's d and 0.7 for a metal's p."}, "notes": ["Our DFT code projects the states on free atoms' orbitals, made orthogonal by Löwdin's method, and our own script averages over energy, so counts and shares are approximate.", "A shell's centre is the mean energy of the middle 80% of its filled states, over all its element's atoms, and its marks are the means around their 10% and 90% points. Its count includes its share of the bonds, so a formally empty shell has one too.", "Energies are from the Fermi level, and states are counted down to −12 eV, or −17 for Te 5s and Te 5p. A shell may have gaps between its marks, so its centre is a mean and needn't be a level. Weight in a distant band can pull a mark far out, and the centre too.", "Densities of states are of both spins, and are converged to about 5%, except beside narrow peaks and in dips. Those at the Fermi level are averaged over about 0.1 eV, so beside a steep edge they take in its tail.", "The rest of the states lies in shells that aren't named, such as most elements' outer s, or in no orbital, as between the atoms. Most metals' empty p shells aren't projected on, so their neighbours' counts and shares take in part of that weight.", "These states are calculated without spin–orbit coupling, which would split Te 5p."], "caution": "The crystal's structure or ground state is in some doubt; see the notes after the results.", "values": {"filled_shells": {"Pd 4d": {"electrons_per_atom": 9.2, "centre_eV": -3.67, "lower_mark_eV": -5.3, "upper_mark_eV": -1.9}, "Te 5s": {"electrons_per_atom": 1.9, "centre_eV": -11.69, "lower_mark_eV": -12.7, "upper_mark_eV": -6.5}, "Te 5p": {"electrons_per_atom": 4.1, "centre_eV": -3.43, "lower_mark_eV": -5.8, "upper_mark_eV": -0.7}}, "states_at_the_fermi_level_per_eV_per_atom": 0.48, "mean_states_per_eV_per_atom_in_ranges_from_the_fermi_level": {"−1.5 to 0 eV": 0.54, "−0.3 to 0 eV": 0.51, "0 to 0.3 eV": 0.49, "0 to 1.5 eV": 0.57}, "shares_at_the_fermi_level_percent": {"Te 5p": 66, "Pd 4d": 26, "Te 5s": 5, "the rest": 4}, "states_at_the_fermi_level_per_eV_per_atom_of_its_element": {"Pd 4d": 0.31, "Te 5s": 0.039, "Te 5p": 0.53}}, "structure": {"cell": {"a": 6.962, "c": 17.551}, "sites": [["Pd", "12c", 0, 0, 0.1522], ["Te", "18e", 0.3072, 0, 0.25]], "relaxed_in": "r²SCAN+rVV10", "starting_structure": "a calculated one from the Alexandria database"}, "ground_state": {"method": "r²SCAN+rVV10", "program": "our DFT code", "energy_above_hull_meV_per_atom": 57, "magnetic_order": "none"}, "notes_on_the_results": {"notes": ["Within 1.5 eV of the Fermi level the density of states, per eV and atom and averaged over about 0.1 eV, is highest (0.85) at the upper end of that range. Within 1.5 eV of the Fermi level it is lowest (0.45) at −1.00 eV.", "The remaining notes are on the crystal's structure and ground state.", "Another structure of this formula, one from OQMD in space group P-3m1, lies 45 meV per atom below the crystal."]}, "run_times": {"this_property": ["Our DFT code, r²SCAN+rVV10 single point with density of states (10 atoms, 6×6×6 k-mesh, 12×12×12 k-mesh for the density of states): 24 s on 16 vCPUs (AMD EPYC)."]}}